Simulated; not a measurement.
{"formula": "BaSiN2", "space_group": "Cmce", "property": "self-trapping of a carrier as a small polaron", "of": {"carrier": "hole"}, "method": {"name": "r²SCAN supercell at one k-point, searched from several distortions in PBEsol, with the carrier's self-interaction avoided by taking its energy from an orbital of the distorted, neutral cell and its forces from a run with a twentieth of it, and corrected for the cell's size", "program": "VASP 6.6.1, with our DFT code for the permittivities, and pydefect 0.10.1 for the correction", "known_error": "In 34 cases in oxides and halides, of which only three were free holes, it agreed with measurement on whether a carrier traps itself."}, "notes": ["A starting distortion around a single atom was calculated for N, and for no other element.", "The remaining notes are on the crystal's structure and ground state.", "The gap in r²SCAN is typically 20 to 30% too narrow, by our tests."], "caution": "Some of these results are doubtful; see the notes after them.", "values": {"trapping_energy_eV": 0.0}, "structure": {"cell": {"a": 5.612, "b": 11.447, "c": 7.594}, "sites": [["Ba", "8f", 0, 0.1639, 0.0639], ["Si", "8f", 0, 0.0487, 0.6402], ["N", "8e", 0.25, 0.4045, 0.25], ["N", "8f", 0, 0.1012, 0.4201]], "relaxed_in": "r²SCAN", "starting_structure": "a measured one from the Crystallography Open Database"}, "ground_state": {"method": "r²SCAN", "program": "our DFT code", "energy_above_hull_meV_per_atom": 0, "magnetic_order": "none"}, "notes_on_the_results": {"notes": ["The supercell has 64 atoms, and its images lie 9.9 Å apart. In that cell, at one mean-value k-point, away from Γ, VASP relaxed two starting distortions with PBEsol, in which none bound the hole, and then the likeliest of them with r²SCAN. In r²SCAN, at that k-point, the undistorted cell's highest filled orbital is 95% on N, counting only what lies within spheres about the atoms.", "No self-trapped hole was found. Held on a single N (one with 4 Ba and 2 Si neighbours), it costs 0.02 eV more than a free hole at the valence-band top, and is on the verge of spreading out. So the trapping energy is given as 0, though that cost is within this method's error. A large polaron, wider than the cell, isn't ruled out."]}, "run_times": {"this_property": ["Our DFT code, r²SCAN single point (16 atoms, 45 k-points): 7 s on 4 vCPUs (AMD EPYC).", "Our DFT code, r²SCAN DFPT Γ-point phonons, permittivity and Born charges with their ground state (16 atoms, 45 k-points, further k-points of its own for the field's response): 33 s on 16 vCPUs (AMD EPYC).", "pydefect, finite-size charge corrections, 3 runs: 3 to 4 s each on 4 vCPUs (AMD EPYC), summing to 10 s."]}}